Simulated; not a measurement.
{"formula": "YNiGe2", "space_group": "Immm", "property": "relaxed structure and formation energy", "method": {"name": "r²SCAN", "program": "dft", "known_error": "On alloys and other crystals with few anions or none in our tests, it missed measured formation enthalpies by 0.05 eV per atom and volumes by 1.5% on average. Its competing phases and elements may have used any of our builds. Put on one zero, their energies agreed within 0.13 meV per atom in nine of ten, but about one magnetic run in fifty ended in another state."}, "notes": ["A learned potential took the relaxation's first steps, and DFT finished it. No distortion of lower symmetry was looked for, except any that an order of spins or orbitals brings, so the crystal may be unstable against one.", "The hull is built from a list of measured and predicted phases of these elements, in the same method. Most of those were relaxed by a learned potential and then loosely by DFT, which in a few left the potential's cell as it was.", "In our tests the cohesive energies of 22 transition metals missed by 0.4 eV per atom on average, and a compound carries its elements' errors in proportion.", "The states at the Fermi level are averaged over about 0.1 eV.", "A label such as Y1 counts that element's sites, in the structure's order.", "The formation energy is relative to hcp Y (ferromagnetic in r²SCAN, unlike the real metal; the moments lower that metal by about 40 meV per Y atom), ferromagnetic fcc Ni and diamond Ge."], "structure": {"cell": {"a": 4.154, "b": 8.466, "c": 15.918}, "sites": [["Y", "4g", 0, 0.2417, 0], ["Y", "4i", 0, 0, 0.2042], ["Ni", "8l", 0, 0.2492, 0.3515], ["Ge", "4i", 0, 0, 0.4207], ["Ge", "4j", 0.5, 0, 0.0768], ["Ge", "8l", 0, 0.3424, 0.196]], "relaxed_in": "r²SCAN", "before_relaxation": {"source": "a guess, made by putting other elements into another crystal's structure, and relaxing or resizing it with learned potentials", "space_group": "Immm", "cell": {"a": 4.162, "b": 8.474, "c": 15.854}, "sites": [["Y", "4g", 0, 0.2404, 0], ["Y", "4i", 0, 0, 0.204], ["Ni", "8l", 0, 0.2488, 0.3511], ["Ge", "4i", 0, 0, 0.4209], ["Ge", "4j", 0.5, 0, 0.077], ["Ge", "8l", 0, 0.3422, 0.1959]]}}, "values": {"formation_energy_eV_per_atom": -0.731, "energy_above_hull_meV_per_atom": 14, "cohesive_energy_eV_per_atom": 4.86, "band_gap_eV": 0.0, "states_at_fermi_level_per_eV_per_atom": 0.36, "unenhanced_sommerfeld_coefficient_mJ_per_K2_per_mol_of_atoms": 0.86, "density_g_per_cm3": 6.95, "volume_Å3_per_atom": 17.49, "magnetic_order": "none", "dimensions_of_bonding": 3, "is_polar": false, "nearest_neighbours_Å": {"Ni–Ge": 2.34, "Y–Ge": 2.9, "Y–Ni": 3.1}, "neighbours": {"Y1": "4 Ni at 3.15 Å and 10 Ge (4 at 3.16, 2 at 3.23 and 4 at 3.27 Å)", "Y2": "8 Ge (4 at 2.90 and 4 at 2.94 Å) and 6 Ni (4 at 3.10 and 2 at 3.15 Å) [1 more Ge at 3.44 Å]", "Ni": "5 Ge at 2.34 to 2.60 Å and 5 Y (2 at 3.10 and 3 at 3.15 Å)", "Ge1": "2 Ni at 2.38 Å, 1 Ge at 2.53 Å and 4 Y at 3.27 Å [4 more Ge at 3.09 Å]", "Ge2": "2 Ni at 2.41 Å, 1 Ge at 2.45 Å and 6 Y (2 at 2.90 and 4 at 3.16 Å)", "Ge3": "3 Ni (2 at 2.34 and 1 at 2.60 Å), 1 Ge at 2.67 Å and 4 Y (1 at 2.90, 2 at 2.94 and 1 at 3.23 Å) [4 more Ge at 3.09 to 3.12 Å]"}, "shortest_distances_of_other_pairs_Å": {"Y–Y": 3.84, "Ni–Ni": 3.84}, "lowest_mixture_of_other_formulas": [{"formula": "Y4Ni3Ge8", "space_group": "Pmm2", "share_of_atoms": 0.75, "formation_energy_eV_per_atom": -0.734, "structure_is_by_analogy": true}, {"formula": "YNi2Ge2", "space_group": "I4/mmm", "share_of_atoms": 0.25, "formation_energy_eV_per_atom": -0.717, "structure_is_from": "the Materials Project"}], "energy_above_that_mixture_meV_per_atom": -1}, "notes_on_the_results": {"notes": ["The crystal lies 14 meV per atom above another structure of this formula, one from the Materials Project in space group Cmcm. That structure has a formation energy of −0.745 eV per atom and 17.6 Å³ per atom, and is listed with 8 atoms in its primitive cell. On its own mesh of k-points, that structure's gap is zero in r²SCAN. The Materials Project or the COD lists a sample in that space group.", "The relaxed crystal is itself among the listed phases, one built by analogy.", "No lower state came from starting with parallel or opposed spins."]}, "run_times": {"relaxation_and_ground_state": ["The learned potential PET-OMat, first guess at the structure, which DFT may not use (16 atoms): 7 s on 4 vCPUs (AMD EPYC).", "r²SCAN single point, 4 runs (16 atoms): from 22 s (135 k-points, light settings) to 37 s (40 k-points, spin-polarised) on 4 vCPUs (Intel Xeon), summing to 1.9 min.", "r²SCAN single point, 9 runs: from 9 s (16 atoms, 135 k-points, spin-polarised, light settings) to 64 s (32 atoms, 96 k-points, spin-polarised, light settings) on 16 vCPUs (Intel Xeon), summing to 3.7 min.", "r²SCAN relaxation, 2 runs (16 atoms): 16 s (135 k-points, 5 steps) and 24 s (384 k-points, 4 steps) on 16 vCPUs.", "r²SCAN single point with band energies (16 atoms, 160 k-points, bands at 176 k-points): 41 s on 16 vCPUs (Intel Xeon).", "Together these used 89 vCPU-minutes."]}}